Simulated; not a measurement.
{"formula": "MnNi4Al", "space_group": "C2/m", "property": "magnetocrystalline anisotropy and orbital moments", "method": {"name": "r²SCAN with spin–orbit coupling, in the projected form, by second variation, summed by tetrahedra", "program": "dft", "known_error": "On 20 ferromagnetic metals in our tests, given their measured structures and orders, it had the measured easy direction for 16 and the anisotropy constant within a factor of two for 10, but another order can reverse its sign. r²SCAN has no unique form for spins that can tilt. On 60 random magnets with small cells, in the DFT code but with smearing, older PAW data and coarser k-meshes, the spin–orbit part in its multicollinear form, which we trust less, differed from the projected form's by a median of 21%, and had the other sign for 6. In the projected form, second variation came within 10% of self-consistent runs for 56 of the 58 of those that had both."}, "notes": ["The anisotropy is for 0 K, and includes the dipolar energy. We haven't tested the orbital moments against measurements.", "An element's sites are numbered as they come in the structure.", "The remaining notes are on the crystal's structure and ground state.", "r²SCAN can give a metal moments that are too large, or that the real one lacks, and can choose the wrong order."], "structure": {"cell": {"a": 8.085, "b": 3.413, "c": 5.189, "beta": 108.38}, "sites": [["Mn", "2a", 0, 0, 0], ["Ni", "4i", 0.3321, 0, 0.1661], ["Ni", "4i", 0.3345, 0, 0.6648], ["Al", "2c", 0, 0, 0.5]], "relaxed_in": "r²SCAN", "starting_structure": "a calculated one from the Alexandria database"}, "values": {"anisotropy_constant_MJ_per_m3": 0.54, "anisotropy_energy_meV_per_magnetic_atom": 0.23, "easy_axis": "b", "hard_axis": "[0.15 0 1]", "direction_is_clear_of_the_k_point_error": true, "orbital_moments_μB": {"spins along b": {"Mn": 0.017, "Ni1": 0.023, "Ni2": 0.026}, "spins along [1 0 0.13]": {"Mn": 0.019, "Ni1": 0.013, "Ni2": 0.018}}}, "ground_state": {"method": "r²SCAN", "program": "dft", "energy_above_hull_meV_per_atom": 88, "magnetic_order": "antiferromagnetic"}, "notes_on_the_results": {"notes": ["In the calculated order, spins are parallel out to 3.41 Å, and opposed in all of the Mn–Mn pairs at 4.39 Å and in none at 5.19 Å. The real crystal's pattern can be another.", "Spin–orbit coupling is added to the collinear state by second variation. In r²SCAN the spin moments within atomic spheres are Mn ±3.44, Ni1 ±0.26, Ni2 ±0.34, Al ±0.03 μB. The magnetic atoms are taken to be those of Mn.", "The easiest direction is b. Spins along [1 0 0.13] cost 0.228 meV per magnetic atom more, and along [0.15 0 1], the hardest, 0.307. The barrier between the first two is K = 0.54 MJ/m³, to within about 0.02 from the k-points and how they are summed.", "In meV per magnetic atom, the energy along [1 0 0.13] less that along b is made of +0.090 from spin–orbit coupling in second variation with smearing, +0.016 from removing the smearing and +0.121 from the dipolar fields between the atoms (without a sample's shape). Half the change in each element's spin–orbit energy is Mn −0.038, Ni +0.124, Al +0.001. That splits what two elements cause together equally between them, and would add up to the first part if second order were exact.", "Orbital moments are means over a site's atoms, projected on orthogonalised (Löwdin) atomic orbitals, in second variation, and positive where parallel to the atom's spin.", "The dipolar part is summed over the spin density of the run without spin–orbit coupling. It leaves out each atom's field on itself, taking an atom to be all the points that lie nearest to it.", "In its projected form, r²SCAN sees the spin density only along the direction that is being tested, so a tilt of the spins away from that direction has no exchange field.", "The finest k-mesh has 2,304 points. The directions' energies are summed on it by tetrahedra, which have no smearing but converge more slowly with the k-mesh. The density, the spin and orbital moments and the elements' shares have a Gaussian smearing of 0.1 eV. The PAW data and the cutoff, of 528 eV, are the defaults of the DFT code."]}, "run_times": {"this_property": ["r²SCAN single point (12 atoms, 288 k-points, spin-polarised): 46 s on 8 vCPUs (Intel Xeon).", "NumPy and SciPy, dipolar sum over the spin density: 8 s on 8 vCPUs (Intel Xeon).", "r²SCAN single point with force-theorem magnetic anisotropy, continued from the converged state (12 atoms, 288 k-points, 2,304-point k-mesh for the non-self-consistent bands, spin-polarised): 14 min on 8 vCPUs (Intel Xeon).", "Together these used 2.0 vCPU-hours."]}}